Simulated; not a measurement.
{"defect": "a dangling bond on N, backed by two Si", "place": "1.5 Å into the amorphous Si₃N₄ from interface 1, GaN(1-100) under Si₃N₄", "stack": "Si₃N₄ on GaN(1-100)", "series": ["the dangling bonds of one stack, in a stack of Si₃N₄ on GaN(1-100)"], "model": "The clean cell has 298 atoms and is 12.7 × 10.4 Å in the plane. It repeats 13 Å of GaN and 11 Å of amorphous Si₃N₄, with no vacuum. In the plane the GaN has r²SCAN's lattice constant (a = 3.184 Å). The film is one small, fully bonded network of about 2.8 g/cm³, which stands in for the glass. 10% of its atoms are H, which its band edges and permittivity leave out. Each face has seven Ga–N and seven N–Si bonds to the film. In r²SCAN the highest filled level, which lies mostly on N in the film, is 0.8 eV over the channel's valence edge. One H bridges Ga and Si. The cell is one of 48 networks that were annealed by switching bonds under a model of springs, with 18 H atoms on chosen sorts of site. The learned potential PET-MAD relaxed the lowest, and r²SCAN chose among eight for a low energy, a clean gap, a small field in the channel and a usual density. The cell was aged until 47 anneals and pushes with PET-MAD proposed nothing that r²SCAN put 0.01 eV lower. r²SCAN then relaxed its atoms and its period. A real interface has many local structures, and this is only one.", "method": "Plane-wave PAW DFT in our DFT code, with waves that fade out about a cutoff of 510 eV and end at 561, the one k-point (¼, ¼, ¼) and 0.01 eV of Gaussian smearing. The meta-GGA r²SCAN and the screened hybrid HSE06 each relaxed all the atoms, at a fixed lattice. The learned potential PET-MAD, which knows no charge, relaxed 11 starts near this site and proposed 5 forms. Rough neutral single points, and then the relaxed states' orbitals, suggested which charges could be stable with the Fermi level between about 0.0 and 4.8 eV on HSE06's scale below. No charge past ±4 was tried, nor past ±2 in a cell that differs from the clean one only by an O atom or an added H. r²SCAN relaxed the likeliest forms, and some that were built by rule, with the charge +1, 0 or −1. HSE06 relaxed the lowest of them and further starts, with the charge +1, 0 or −1. Each charge's lowest state was then solved again, in every functional, with a free spin and a search for lower electronic states. A charge counts only if it stays at the defect. Its periodic images are removed by this study's own solution of Komsa and Pasquarello's model, with a Gaussian charge and a fitted dipole between layers of calculated permittivity, lined up at the far atoms. As a check, HSE06 relaxed each state again in a cell of twice the area, without that search. A layer's band edges are calculated apart, in the same functional on a k-mesh, and lined up by the potential at its inner atoms. They are the bulk material's, and lack a thin layer's confinement, though a monolayer's are those of the lone sheet. A crystal's have r²SCAN's shift from spin–orbit coupling, which nothing else has, and a glass's lie in the tails of its bands. No energy has vibrations or temperature.", "known_errors": "Against 10 measured levels of dangling bonds at Si and SiC under SiO₂, HSE06 was 0.58 eV off on average (28% of the gap). That failed our check, as it did no better between like cases than predicting no change. On Si its +1/0 levels were on average 0.31 eV too low (28%), and its 0/−1 levels 0.13 eV too high (12%). On SiC those of a C adatom over a second-layer C, which may not be the measured centre, were 2.01 eV too high (62%). On the hollow site, which was tried afterwards, its +1/0 level was 0.43 eV too low (13%), and its 0/−1 level 0.92 eV too high (28%). Against 46 measured levels of main-group defects in bulk crystals, placed in the middle of such stacks' channels, HSE06 gave a value for 43, and was 0.13 eV off on average (7% of the gap). That missed our marks, but beat predicting no change between like cases. Against 24 measured levels of transition metals placed likewise, HSE06 was 0.18 eV off on average (13% of the gap). That passed our check. Against 9 measured levels in insulators, which are less surely assigned, HSE06 gave a value for 7, and was 0.54 eV off on average (8% of the insulator's calculated gap), mostly too low. That missed our marks, but beat predicting no change between like cases. Against 36 measured valence offsets at insulators, HSE06 was 0.73 eV off on average (36% of their size), mostly too low. That missed our marks, but beat predicting no change between like cases. HSE06's isotropic hyperfine couplings were a median of 22% from 9 measured ones. That missed our marks, but beat predicting no change between like cases. At the nitride's K centre (a dangling bond on Si with three N behind it), HSE06 had the neutral's spin on that Si, as measured, at 6 of 6 sites, and the measured negative U at 2 of 6 sites (with no value at 1). The mean of its two levels was 1.22 eV too low (27% of the gap). This is no independent check. A 4×4 k-mesh moved r²SCAN's formation energies of seven defects by up to 0.03 eV (about 1%) in a stack on Si that is 12 Å wide, and a Si vacancy's by 0.18 eV (about 5%) in one of 11 Å. The search for forms had one round unless the method says two, and it can miss a lower one, above all in a glass. After one round, a harder search put some charge over 0.1 eV lower in r²SCAN in 18 of 70 random defects, by 0.55 eV on average (19% of those formation energies) and up to 1.3. After two, a third round did so in 8 of 50 others, by 0.47 eV on average (23% of those formation energies) and up to 1.0. A state with fewer than two unpaired electrons had our DFT code's light search for lower electronic states, and its standard one lowered none of 180 such states. In 139 defects, VASP's r²SCAN levels on the same structures differed by 0.02 eV on average (0.8% of the first layer's HSE06 gap).", "notes": ["It was made by taking an H atom off, so its formation energy counts from the passivated site.", "The defect may have further levels in its own layer's wider gap, since a charge whose orbital lies in the bands of GaN can't be kept on it here.", "A level within about 1 eV of an edge of amorphous Si₃N₄ may be that of a carrier which the glass traps by itself, beside the defect.", "In HSE06 the valence band of amorphous Si₃N₄ reaches into the gap of GaN, to 0.71 eV, so a level or a Fermi level under that lies in that band."], "conventions": "Edges, levels and orbitals count from each functional's own valence edge of GaN, where that layer comes nearest to the defect. A formation energy has the Fermi level there, and exchanges atoms with H₂ molecules. Atoms keep their numbers in the clean stack. The near atoms' places count from the defect's centre, with z across the layers. Each is at its periodic image nearest that, so a bond may cross the cell's edge. An IAO charge is an atom's charge in our DFT code's intrinsic atomic orbitals. A distortion includes any shift of whole layers against each other, which so small a cell can exaggerate.", "the_site_in_the_clean_stack_in_HSE06": {"atoms": [{"atom": "H170", "bonds_angstrom": ["N 1.012"], "iao_charge": 0.32}, {"atom": "N169", "bonds_angstrom": ["H 1.012", "Si 1.686", "Si 1.693"], "bond_angles_degrees": [108.4, 110.9, 139.1], "iao_charge": -1.03}]}, "band_edges_eV": {"HSE06": {"GaN": {"valence": 0.0, "conduction": 3.21}, "amorphous Si₃N₄": {"valence": 0.71, "conduction": 5.15}}, "HISS": {"GaN": {"valence": 0.0, "conduction": 4.06}, "amorphous Si₃N₄": {"valence": 0.65, "conduction": 5.92}}, "TASK": {"GaN": {"valence": 0.0, "conduction": 3.11}, "amorphous Si₃N₄": {"valence": 0.8, "conduction": 5.31}}, "r²SCAN": {"GaN": {"valence": 0.0, "conduction": 2.36}, "amorphous Si₃N₄": {"valence": 0.77, "conduction": 4.32}}, "G₀W₀ from HSE06, in the bulk crystal, on HSE06's scale, with no like correction to the defect's levels": {"known_error": "G₀W₀'s edges aren't shown to be better than the hybrids'. It has no vertex terms or vibrations, its gap of Si is 1.41 eV, or 26% over the 1.12 measured at room temperature, and a start from r²SCAN made seven crystals' gaps 6 to 15% narrower.", "GaN": {"valence": -0.8, "conduction": 3.11}}}, "lowest held charges as the Fermi level rises through the gap of GaN": {"HSE06": ["+1", "0", "−1"], "HISS": ["+1", "0", "−1"], "TASK": ["+1", "0", "−1"], "r²SCAN": ["+1", "0", "−1"]}, "charge_transition_levels": [{"charges": "+1/0", "eV": {"HSE06": 1.67, "HISS": 1.86, "TASK": 1.02, "r²SCAN": 0.9}, "against GaN": {"in the gap": ["HSE06", "HISS", "TASK", "r²SCAN"]}, "in_HSE06": {"both_charges_can_be_the_lowest": true, "mass_weighted_distortion_angstrom_root_u": 5.4, "note": "The two charges differ in their bonds, so the distortion and any relaxation energy include that rebonding, which may have a barrier.", "from the edges of GaN, eV": {"over_valence": 1.67, "under_conduction": 1.54}, "from the edges of amorphous Si₃N₄, eV": {"over_valence": 0.96, "under_conduction": 3.48}, "eV in a cell of twice the area": 1.75}}, {"charges": "0/−1", "eV": {"HSE06": 2.35, "HISS": 2.69, "TASK": 1.96, "r²SCAN": 1.89}, "against GaN": {"in the gap": ["HSE06", "HISS", "TASK", "r²SCAN"]}, "in_HSE06": {"both_charges_can_be_the_lowest": true, "mass_weighted_distortion_angstrom_root_u": 2.3, "from the edges of GaN, eV": {"over_valence": 2.35, "under_conduction": 0.86}, "from the edges of amorphous Si₃N₄, eV": {"over_valence": 1.65, "under_conduction": 2.8}, "at the fixed atoms of charge 0": {"vertical_level_eV": 3.41, "relaxation_energy_eV": 1.06}, "at the fixed atoms of charge −1": {"vertical_level_eV": 1.42, "relaxation_energy_eV": 0.93}, "eV in a cell of twice the area": 2.35}}], "U = E(q+1) + E(q−1) − 2E(q), in eV, by q": {"0": {"HSE06": 0.68, "HISS": 0.83, "TASK": 0.94, "r²SCAN": 0.99}}, "charge_states": [{"charge": "+1", "formation_energy_eV": {"HSE06": 0.35, "HISS": 0.33, "r²SCAN": 0.91}, "in_HSE06": {"net_spin_moment_mu_B": 0, "atoms": [{"atom": "N169", "bonds_angstrom": {"N260": 1.525, "Si206": 1.701, "Si233": 1.805}, "bond_angles_degrees": [74.6, 118.0, 140.2], "iao_charge": -0.71, "iao_charge_in_the_clean_stack": -1.03}], "new_bonds_angstrom": {"H161–Si206": 1.59, "N169–N260": 1.52}, "largest_move_of_a_host_atom_angstrom": {"within 5 Å": 0.74, "beyond": 0.17}, "included_correction_for_periodic_images_eV": 0.11, "near_atoms_angstrom": {"N169": [0.28, -0.31, 0.16], "Si233": [-1.43, -0.4, -0.41], "Si206": [1.48, 0.14, -0.96], "N260": [1.47, -1.22, 0.45], "H161": [0.94, 1.63, -1.18], "N245": [-1.7, 1.28, -0.66], "N160": [-1.52, -0.93, -2.14], "N288": [-2.45, -1.55, 0.52], "N148": [1.58, -0.77, -2.41], "N273": [2.94, 0.72, -0.39], "Si225": [2.89, -0.31, 1.05], "Ga143": [-0.06, -0.2, -3.28], "Si198": [1.32, -2.91, 0.83], "H166": [-1.03, 1.89, 2.61], "N285": [-0.22, -3.02, 1.54], "N248": [-0.07, -0.78, 3.34], "H184": [0.36, 3.5, 0.72]}}, "change of HSE06's formation energy in a cell of twice the area, eV": -0.08, "higher_forms_without_the_electronic_search": {"HSE06": [{"eV_higher": 0.11, "net_spin_moment_mu_B": 0, "new_bonds_angstrom": {"N169–N245": 1.59}}], "r²SCAN": [{"eV_higher": 0.08, "net_spin_moment_mu_B": 0, "new_bonds_angstrom": {"N169–N245": 1.68}}]}}, {"charge": "0", "formation_energy_eV": {"HSE06": 2.01, "HISS": 2.19, "r²SCAN": 1.8}, "in_HSE06": {"net_spin_moment_mu_B": 1, "atoms": [{"atom": "N169", "bonds_angstrom": {"Si206": 1.689, "Si233": 1.693}, "bond_angles_degrees": [132.2], "iao_charge": -0.84, "iao_charge_in_the_clean_stack": -1.03}], "largest_move_of_a_host_atom_angstrom": {"within 5 Å": 0.33, "beyond": 0.05}, "hirshfeld_spins": {"N169": 0.59, "N245": 0.15}, "hyperfine_couplings_MHz": [{"atom": "N169", "isotope": "N-14", "isotropic": 23.2, "principal_values": [-11.4, -10.6, 91.6]}, {"atom": "N245", "isotope": "N-14", "isotropic": 24.0, "principal_values": [14.6, 14.9, 42.4]}, {"atom": "Si206", "isotope": "Si-29", "isotropic": 35.5, "principal_values": [32.3, 36.0, 38.0]}, {"atom": "Si233", "isotope": "Si-29", "isotropic": 35.9, "principal_values": [33.8, 36.5, 37.5]}], "localised_orbitals": [{"eV": 3.11, "spin": "down", "filling": 0.0, "share_on_the_near_atoms": 0.89, "largest_shares": {"N169": 0.53, "N245": 0.14, "N260": 0.09}}], "included_correction_for_periodic_images_eV": 0.0, "near_atoms_angstrom": {"N169": [0.0, 0.0, 0.0], "Si206": [1.5, -0.27, -0.72], "Si233": [-1.58, -0.32, -0.51], "H161": [1.07, 2.01, -0.89], "N245": [-1.91, 1.34, -0.8], "N260": [1.97, -1.46, 0.41], "N160": [-1.61, -0.92, -2.2], "N288": [-2.47, -1.53, 0.49], "N148": [1.55, -0.85, -2.37], "N273": [2.92, 0.65, -0.39], "Ga143": [-0.06, -0.2, -3.23], "Si225": [3.06, -0.37, 1.08], "N285": [-0.15, -2.99, 1.51], "H166": [-0.99, 1.93, 2.61], "Si198": [1.43, -2.97, 0.84], "N248": [-0.01, -0.8, 3.34], "H184": [0.3, 3.4, 0.56]}}, "change of HSE06's formation energy in a cell of twice the area, eV": 0.0}, {"charge": "−1", "formation_energy_eV": {"HSE06": 4.37, "HISS": 4.89, "r²SCAN": 3.69}, "in_HSE06": {"net_spin_moment_mu_B": 0, "atoms": [{"atom": "N169", "bonds_angstrom": {"Si206": 1.601, "Si233": 1.608}, "bond_angles_degrees": [143.6], "iao_charge": -1.19, "iao_charge_in_the_clean_stack": -1.03}], "largest_move_of_a_host_atom_angstrom": {"within 5 Å": 0.13, "beyond": 0.08}, "localised_orbitals": [{"eV": 1.12, "spin": "both", "filling": 1.0, "share_on_the_near_atoms": 0.76, "largest_shares": {"N169": 0.44, "N245": 0.07, "N260": 0.07}}, {"eV": 1.77, "spin": "both", "filling": 1.0, "share_on_the_near_atoms": 0.84, "largest_shares": {"N169": 0.44, "N245": 0.18, "N260": 0.09}}], "included_correction_for_periodic_images_eV": 0.12, "near_atoms_angstrom": {"N169": [0.03, -0.25, -0.13], "Si233": [-1.53, -0.29, -0.53], "Si206": [1.51, -0.44, -0.71], "N245": [-1.98, 1.35, -0.8], "H161": [1.14, 2.13, -0.8], "N260": [2.19, -1.59, 0.37], "N160": [-1.65, -0.91, -2.24], "N288": [-2.47, -1.52, 0.49], "N273": [2.9, 0.6, -0.42], "N148": [1.59, -0.91, -2.4], "Ga143": [-0.05, -0.21, -3.17], "Si225": [3.1, -0.39, 1.06], "N285": [-0.13, -2.99, 1.51], "H166": [-1.0, 1.94, 2.59], "H184": [0.26, 3.37, 0.51], "Si198": [1.46, -2.99, 0.84], "N248": [0.0, -0.81, 3.35]}}, "change of HSE06's formation energy in a cell of twice the area, eV": -0.01}], "agreement_of_the_functionals": {"formation_energies_of_one_sign": "3 of 3"}, "run_times": ["r²SCAN relaxation in our DFT code, 10 runs (297 to 298 atoms): 85 to 315 s each on 16 vCPUs (AMD EPYC).", "search of the defect's forms with the learned potential PET-MAD (297 atoms): 363 s on 16 vCPUs (Intel Xeon).", "r²SCAN single point with a search for lower states in our DFT code, 4 runs (297 to 298 atoms): 146 to 184 s each on 16 vCPUs (AMD EPYC).", "r²SCAN rough single points on the proposed forms in our DFT code, 2 runs (297 atoms): 30 to 111 s each on 16 vCPUs (AMD EPYC).", "HSE06 relaxation in our DFT code, 5 runs (297 to 298 atoms): 20 to 30 s each on one H200.", "HSE06 single point with a search for lower states in our DFT code, 6 runs (297 to 298 atoms): 39 to 50 s each on one H200.", "HISS single point with a search for lower states in our DFT code, 4 runs (297 to 298 atoms): 56 to 74 s each on one H200.", "TASK single point with a search for lower states in our DFT code, 4 runs (297 to 298 atoms): 153 to 241 s each on 16 vCPUs (AMD EPYC).", "HSE06 relaxation in our DFT code, 4 runs (595 to 596 atoms): 509 to 1,636 s each on 60 vCPUs (AMD EPYC)."]}